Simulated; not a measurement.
{"formula": "ScHfGa6", "space_group": "P4/mmm", "property": "optical response and colour of a metal", "method": {"name": "r²SCAN", "program": "dft", "known_error": "In our tests on 21 metals, its reflectance near 633 nm missed the measured one by 4 percentage points in the median, but by 19 to 28 in copper, TiN and AuAl₂, and in an earlier test by 38 in VN."}, "notes": ["The spectrum is that of independent particles, without local fields or spin–orbit coupling. The free electrons' damping isn't calculated, but taken as 0.1 eV. The transitions between bands are smeared by 0.1 eV, and their lifetimes, which would smooth peaks and dips, are left out.", "A reflectance is a flat surface's at normal incidence, and the colour is that of its mirror reflection in daylight. They and ε are means over polarisations. The film is free-standing and has that mean ε, and the sunlight is AM1.5G. The sphere is far smaller than the wavelength, and a value for a range is a mean over photon energy. The dip is the lowest clear local minimum from 390 to 750 nm, and its place is only rough.", "The lowest plasmon is taken as the first energy at which ε₁ rises through zero with an ε₂ under 2, or under 5 if that zero is sharp. The strongest peak of energy loss can lie far higher. Over 8 eV ε₁ often grazes zero, so the plasmon can be many eV wide, and another zero could have counted. Its energy hasn't been tested against measurement."], "structure": {"cell": {"a": 4.066, "c": 8.138}, "sites": [["Sc", "1a", 0, 0, 0], ["Hf", "1b", 0, 0, 0.5], ["Ga", "1c", 0.5, 0.5, 0], ["Ga", "1d", 0.5, 0.5, 0.5], ["Ga", "4i", 0, 0.5, 0.2488]], "relaxed_in": "r²SCAN", "starting_structure": "a calculated one from the Alexandria database"}, "values": {"unscreened_plasma_energy_of_free_electrons_eV": 6.28, "least_unscreened_plasma_energy_over_polarisations_eV": 6.21, "polarisation_of_plasmon_and_onset": "none, as they are those of the mean ε", "lowest_plasmon_eV": 14.8, "interband_onset_eV": null, "reflectance_percent": {"450 nm": 66, "550 nm": 61, "633 nm": 60, "650 nm": 60}, "permittivity_at_633_nm": {"ε1": -2.2, "ε2": 27}, "dip_in_reflectance": {"wavelength_nm": 690, "reflectance_percent": 59}, "interband_ε2": {"0.5 eV": 133, "0.75 eV": 46, "1 eV": 26, "1.25 eV": 21, "1.5 eV": 21, "2 eV": 27, "3 eV": 17, "5 eV": 12}, "plasmonic_quality_−ε1/ε2_at_633_nm": 0.08, "colour_CIELAB": {"L*": 83, "a*": 0, "b*": -3, "C*": 3}, "sunlight_absorbed_by_an_opaque_piece_percent": 30, "daylight_through_a_10_nm_film_percent": 15, "width_of_hyperbolic_range_eV": 0.0, "absorption_of_a_small_sphere_in_water_um2_per_um3": {"400 to 700 nm": 11, "700 to 1350 nm": 4.5}, "mean_interband_ε2_from_800_to_2500_nm": 39}, "ground_state": {"method": "r²SCAN", "program": "dft", "energy_above_hull_meV_per_atom": 10, "magnetic_order": "none"}, "notes_on_the_results": {"notes": ["The free electrons' plasma energy is 6.28 eV (6.2 across c and 6.4 along c). With the transitions between bands, the lowest plasmon lies at 14.80 eV, where the mean ε₁ rises through zero and ε₂, with the free electrons' part, is 0.26.", "Up to 8 eV, the mean ε₂ of the transitions between bands has a local peak of 29 at 2.4 eV. It is already over 1 at 0.3 eV, the lowest energy that is looked at, so no onset is given. A clear window, in which it stays under 1 just above the plasmon, is looked for only where the plasmon lies under 5 eV.", "The absorption of a small sphere of it in water has no strong, clear peak between 0.5 and 5 eV, but rises to 44 μm² per μm³ by 5 eV. The sphere's plasmon needs ε₁ near −3.5 and a small ε₂."]}, "run_times": {"this_property": ["r²SCAN single point with independent-particle optics (8 atoms, 432 k-points, 110 bands, k·p interpolation between the k-points): 90 s on 4 vCPUs (AMD EPYC)."]}}